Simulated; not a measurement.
{"formula": "TlAgZrSe3", "space_group": "P2_1/m", "property": "relaxed structure and formation energy", "method": {"name": "r²SCAN+rVV10", "program": "our DFT code"}, "notes": ["A learned potential took the relaxation's first steps, and DFT finished it. No distortion of lower symmetry was looked for, except any that an order of spins or orbitals brings, so the crystal may be unstable against one.", "The values with spin–orbit coupling rest on a further run, with no atom moved. All the others leave it out. In our tests on six compounds, our DFT code and VASP differed by 0.01 eV per atom on average in the coupling's effect on the formation energy.", "The hull is built from a list of measured and predicted phases of these elements, in the same method. Most of those were relaxed by a learned potential and then loosely by DFT, which in a few left the potential's cell as it was.", "In our tests the cohesive energies of 22 transition metals missed by 0.4 eV per atom on average, and a compound carries its elements' errors in proportion.", "Without spin–orbit coupling, which lowers free atoms of Tl, Pb, Bi and Po, the cohesive energy is too high.", "A label such as Se1 counts that element's sites, in the structure's order.", "The formation energy is relative to hcp Tl, fcc Ag, ω-Zr (lower in r²SCAN+rVV10 than its usual form) and trigonal Se.", "r²SCAN+rVV10 puts Cu's and Ag's filled d levels too high, so such a compound's gap is typically 0.6 to 1.1 eV too narrow, and can close."], "caution": "Some of these results are doubtful; see the notes after them.", "values": {"formation_energy_eV_per_atom": -0.964, "energy_above_hull_meV_per_atom": 0, "cohesive_energy_eV_per_atom": 4.23, "band_gap_eV": 0.85, "gap_is_direct": false, "least_direct_gap_eV": 0.94, "density_g_per_cm3": 7.03, "volume_Å3_per_atom": 25.23, "magnetic_order": "none", "formation_energy_with_spin_orbit_eV_per_atom": -0.938, "band_gap_with_spin_orbit_eV": 0.78, "least_direct_gap_with_spin_orbit_eV": 0.92, "dimensions_of_bonding": 3, "is_polar": false, "nearest_neighbours_Å": {"Ag–Se": 2.6, "Zr–Se": 2.65, "Tl–Se": 3.26}, "neighbours": {"Tl": "7 Se at 3.26 to 3.51 Å and 2 Ag at 3.67 Å [1 more Se at 4.10 Å]", "Ag": "4 Se (1 at 2.60, 2 at 2.70 and 1 at 2.76 Å), 2 Ag at 2.85 Å, 2 Zr at 3.20 Å and 2 Tl at 3.67 Å [AgSe₄ tetrahedron, angles 93 to 117°]", "Zr": "6 Se at 2.65 to 2.76 Å and 2 Ag at 3.20 Å [ZrSe₆ octahedron, angles 81 to 105°]", "Se1": "1 Ag at 2.60 Å, 2 Zr at 2.71 Å and 2 Tl at 3.42 Å", "Se2": "1 Zr at 2.65 Å, 3 Ag (2 at 2.70 and 1 at 2.76 Å) and 3 Tl (2 at 3.35 and 1 at 3.51 Å)", "Se3": "3 Zr (2 at 2.75 and 1 at 2.76 Å) and 2 Tl at 3.26 Å"}, "shortest_distances_of_other_pairs_Å": {"Tl–Tl": 3.93, "Zr–Zr": 3.93}, "lowest_mixture_of_other_formulas": [{"formula": "Tl2ZrSe3", "space_group": "P2_1/m", "share_of_atoms": 0.5, "formation_energy_eV_per_atom": -1.051, "structure_is_by_analogy": true}, {"formula": "Ag2Se", "space_group": "P2_12_12_1", "share_of_atoms": 0.25, "formation_energy_eV_per_atom": -0.125, "structure_is_from": "the Materials Project"}, {"formula": "ZrSe2", "space_group": "P-3m1", "share_of_atoms": 0.25, "formation_energy_eV_per_atom": -1.57, "structure_is_from": "the Materials Project"}], "energy_above_that_mixture_meV_per_atom": -15}, "structure": {"cell": {"a": 8.072, "b": 3.931, "c": 10.088, "beta": 108.96}, "sites": [["Tl", "2e", 0.2365, 0.25, 0.2008], ["Ag", "2e", 0.4348, 0.25, 0.8938], ["Zr", "2e", 0.8061, 0.25, 0.3409], ["Se", "2e", 0.4108, 0.25, 0.6308], ["Se", "2e", 0.7768, 0.25, 0.0712], ["Se", "2e", 0.9464, 0.25, 0.6291]], "relaxed_in": "r²SCAN+rVV10", "before_relaxation": {"source": "a calculated one from the Open Quantum Materials Database", "space_group": "P2_1/m", "cell": {"a": 8.266, "b": 3.957, "c": 10.254, "beta": 110}, "sites": [["Tl", "2e", 0.2341, 0.25, 0.2058], ["Ag", "2e", 0.4325, 0.25, 0.8925], ["Zr", "2e", 0.8051, 0.25, 0.3381], ["Se", "2e", 0.408, 0.25, 0.6319], ["Se", "2e", 0.7739, 0.25, 0.0699], ["Se", "2e", 0.9491, 0.25, 0.6266]]}}, "notes_on_the_results": {"notes": ["Through its 7 Se, Tl shares faces with 2 Tl and 1 Zr, edges with 2 Tl, 3 Ag and 1 Zr, and corners with 5 Ag and 8 Zr. Through its 4 Se, Ag shares edges with 3 Tl, 2 Ag and 2 Zr, and corners with 5 Tl, 2 Ag (Ag–Se–Ag 93°) and 1 Zr. Through its 6 Se, Zr shares a face with 1 Tl, edges with 1 Tl, 2 Ag and 4 Zr, and corners with 8 Tl and 1 Ag.", "Another structure of this formula, one from OQMD in space group Pnma, lies 2 meV per atom below the crystal, which counts as a tie, and has nearly the same volume.", "No moments survive from a start with parallel spins.", "The band gap is indirect, from the zone-boundary point k = (0.5, 0, −0.5) to a point near k = (0.07, 0, 0.29). The least direct gap lies at a point near k = (0.05, 0, −0.25). Here k is in the reciprocal axes of the conventional cell."], "on_the_method": {"known_error": "On compounds with a large volume per atom in our tests, it missed measured formation enthalpies by 0.06 eV per atom and volumes by 1.7% on average. Its competing phases and elements may have used any of our builds. Put on one zero, their energies agreed within 0.13 meV per atom in nine of ten, but about one magnetic run in fifty ended in another state."}}, "run_times": {"relaxation_and_ground_state": ["The learned potential PET-MAD, first guess at the structure, which DFT may not use (12 atoms): 11 s on 4 vCPUs (AMD EPYC).", "Our DFT code, r²SCAN+rVV10 single point, 2 runs (12 atoms): 17 s (48 k-points) and 42 s (36 k-points, spin-polarised) on 4 vCPUs (Intel Xeon).", "Our DFT code, r²SCAN+rVV10 single point (12 atoms, 144 k-points): 19 s on 16 vCPUs (Intel Xeon).", "Our DFT code, r²SCAN+rVV10 relaxation, 2 runs (12 atoms): 16 s (120 k-points, 2 steps) and 26 s (60 k-points, 9 steps) on 16 vCPUs (Intel Xeon).", "Our DFT code, r²SCAN+rVV10 single point with band energies, 2 runs (12 atoms, 72 k-points): 14 s (bands at 40 k-points) and 25 s (bands at 142 k-points) on 16 vCPUs (Intel Xeon).", "Our DFT code, r²SCAN+rVV10 single point with band energies (12 atoms, 72 k-points, bands at 10 k-points): 24 s on 4 vCPUs (Intel Xeon).", "Our DFT code, r²SCAN+rVV10+SOC single point with band energies (12 atoms, 48 k-points, bands at 16 k-points): 27 s on 16 vCPUs (Intel Xeon).", "Together these used 40 vCPU-minutes."]}}